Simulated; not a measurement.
{"formula": "K3Bi3ZrS8", "space_group": "R-3m", "property": "electric field gradients and quadrupole couplings", "method": {"name": "r²SCAN+rVV10", "program": "dft", "known_error": "In our tests on 74 crystals, 83 quadrupole couplings of various elements lay typically 10% from the measured ones, and within 25% four times in five, though small ones can be far off."}, "notes": ["The gradients are for atoms at rest. Vzz is the tensor's principal value of largest size. A coupling is the size of eQVzz/h, for the isotope's tabulated quadrupole moment Q (Stone, IAEA, INDC(NDS)-0833, 2021, and for Bi arXiv:2503.19488). A site's number counts its element's sites in the structure's order. The gradients are calculated with harder PAW data than usual, which can change the gradients at elements other than Bi by about a tenth.", "Spin–orbit coupling is left out, which can move the gradients at and beside Bi. In our tests it moved some heavy elements' by next to nothing, and Bi's in Bi₂Se₃ by over half.", "The remaining notes are on the crystal's structure and ground state.", "Without spin–orbit coupling, the gap in r²SCAN+rVV10 of a compound of Pb, Bi or Po can be far wider than the real one, as it is in PbTe and Bi₂Te₃.", "With spin–orbit coupling a gap in r²SCAN+rVV10 is usually too narrow, so it needn't be nearer the real one than the gap without."], "structure": {"cell": {"a": 8.024, "c": 22.3}, "sites": [["K", "9d", 0.5, 0, 0.5], ["Bi", "9e", 0.5, 0, 0], ["Zr", "3a", 0, 0, 0], ["S", "6c", 0, 0, 0.2616], ["S", "18h", 0.1547, 0.8453, 0.0659]], "relaxed_in": "r²SCAN+rVV10", "starting_structure": "a calculated one from the Alexandria database"}, "values": {"sites": {"K": {"Vzz_1e21_V_per_m2": -1.75, "asymmetry": 0.07, "isotope": "39K", "quadrupole_coupling_size_MHz": 2.55, "highest_NQR_line_MHz": 1.28}, "Bi": {"Vzz_1e21_V_per_m2": -4.29, "asymmetry": 0.54, "Vzz_axis": "at 48° to its shortest bond (to S)", "isotope": "209Bi", "quadrupole_coupling_size_MHz": 43.8, "highest_NQR_line_MHz": 7.13}, "Zr": {"Vzz_1e21_V_per_m2": 2.14, "asymmetry": 0.0, "isotope": "91Zr", "quadrupole_coupling_size_MHz": 9.13, "highest_NQR_line_MHz": 2.74}, "S1": {"Vzz_1e21_V_per_m2": -0.027, "asymmetry": 0.0, "isotope": "33S", "quadrupole_coupling_size_MHz": 0.045, "highest_NQR_line_MHz": 0.023}, "S2": {"Vzz_1e21_V_per_m2": -5.17, "asymmetry": 0.08, "isotope": "33S", "quadrupole_coupling_size_MHz": 8.68, "highest_NQR_line_MHz": 4.35}}}, "ground_state": {"method": "r²SCAN+rVV10", "program": "dft", "energy_above_hull_meV_per_atom": 2, "magnetic_order": "none"}, "notes_on_the_results": {"notes": ["By Löwdin's projections, Bi's p orbital along the axis of Vzz holds 0.71 electrons, and the two across it 0.70 each on average. These counts move charge from anions to cations, so they compare only between sites with like neighbours, and to about 0.03 electron. In our tests an imbalance of under 0.2 electron followed the gradient poorly."]}, "run_times": {"this_property": ["r²SCAN+rVV10 single point with electric field gradients (15 atoms, 100 k-points, 800 eV cutoff): 38 s on 4 vCPUs (AMD EPYC).", "r²SCAN+rVV10 single point (15 atoms, 100 k-points): 16 s on 4 vCPUs (AMD EPYC).", "Together these used 3.6 vCPU-minutes."]}}